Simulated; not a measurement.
{"formula": "HgBeTe2", "space_group": "I-42d", "property": "Raman spectrum", "method": {"name": "harmonic modes at Γ, from force constants by displacements in r²SCAN+rVV10, and Born charges and Raman tensors by perturbation theory in r²SCAN, with Placzek's formula for a powder's areas at 532 nm and 300 K, off resonance", "program": "The DFT code, with our own scripts for the modes, their symmetries and their areas", "known_error": "In our tests on 40 insulators, half of 110 measured Raman lines were met within 1.4%, and nine in ten within 7%; the line of largest area was the one that is measured strongest in 8 of 10 crystals (whose spectra we took from memory), and no efficiency was set against a measured one."}, "notes": ["Strongest means of largest area. Widths aren't calculated, and a narrow line may stand taller.", "Only a few kinds of bond are examined in naming a mode's motion, so it may also stretch others.", "Polar modes are given at their transverse frequencies, with only the Raman area that is scattered within about 15 cm⁻¹ of those. Their longitudinal and oblique waves scatter at other frequencies, and are left out of the lines, the total and the shares.", "Stability away from Γ wasn't calculated.", "The values leave out spin–orbit coupling.", "The remaining notes are on the crystal's structure and ground state.", "The gap in r²SCAN+rVV10 is typically 20 to 30% too narrow, by our tests.", "With spin–orbit coupling a gap in r²SCAN+rVV10 is usually too narrow, so it needn't be nearer the real one than the gap without."], "caution": "Some of these results are doubtful; see the notes after them.", "structure": {"cell": {"a": 6.127, "c": 11.804}, "sites": [["Hg", "4a", 0, 0, 0], ["Be", "4b", 0, 0, 0.5], ["Te", "8d", 0.3021, 0.25, 0.125]], "relaxed_in": "r²SCAN+rVV10", "starting_structure": "a calculated one from the Alexandria database"}, "values": {"lines_allowed_by_symmetry": 13, "strongest_line_cm-1": 131, "strongest_line_percent_of_area": 56, "strongest_line_efficiency_1e-9_per_cm_per_sr": 6500, "total_efficiency_1e-9_per_cm_per_sr": 12000, "lines": [{"frequency_cm-1": 32, "symmetry": "E", "area_percent_of_strongest": null, "kinetic_energy_and_motion": "Hg 72%, Te 27%"}, {"frequency_cm-1": 47, "symmetry": "B1", "area_percent_of_strongest": null, "kinetic_energy_and_motion": "Hg 85%"}, {"frequency_cm-1": 50, "symmetry": "B2", "area_percent_of_strongest": null, "kinetic_energy_and_motion": "Te 51%, Hg 45%"}, {"frequency_cm-1": 80, "symmetry": "E", "area_percent_of_strongest": 29, "kinetic_energy_and_motion": "Te 61%, Hg 35%"}, {"frequency_cm-1": 130, "symmetry": "E", "area_percent_of_strongest": 2, "kinetic_energy_and_motion": "Te 75%, Hg 24%"}, {"frequency_cm-1": 131, "symmetry": "A1", "area_percent_of_strongest": 100, "kinetic_energy_and_motion": "Te 100%"}, {"frequency_cm-1": 137, "symmetry": "E", "area_percent_of_strongest": 4, "kinetic_energy_and_motion": "Te 74%, Hg 26%"}, {"frequency_cm-1": 140, "symmetry": "B2", "area_percent_of_strongest": 21, "kinetic_energy_and_motion": "Te 87%"}, {"frequency_cm-1": 144, "symmetry": "B1", "area_percent_of_strongest": "<1", "kinetic_energy_and_motion": "Te 84%, Hg 15%"}, {"frequency_cm-1": 401, "symmetry": "E", "area_percent_of_strongest": "<1", "kinetic_energy_and_motion": "Be 96%; stretches Be–Te"}, {"frequency_cm-1": 427, "symmetry": "B2", "area_percent_of_strongest": 5, "kinetic_energy_and_motion": "Be 93%; stretches Be–Te"}, {"frequency_cm-1": 435, "symmetry": "E", "area_percent_of_strongest": 15, "kinetic_energy_and_motion": "Be 97%; stretches Be–Te"}, {"frequency_cm-1": 458, "symmetry": "B1", "area_percent_of_strongest": 3, "kinetic_energy_and_motion": "Be 99%; stretches Be–Te"}], "optical_modes_by_where_symmetry_allows_them": {"Raman": "A1 + 3B1", "Raman and infrared": "3B2 + 6E", "neither Raman nor infrared": "2A2"}, "mean_electronic_permittivity": 9.46}, "ground_state": {"method": "r²SCAN+rVV10", "program": "dft", "energy_above_hull_meV_per_atom": 13, "magnetic_order": "none"}, "notes_on_the_results": {"notes": ["Its lines under 50 cm⁻¹ aren't counted among the strongest, in the shares or in the efficiencies. They lie close to the laser's own line, and their areas go nearly as the inverse square of an unsure frequency. As calculated, and in percent of the strongest line above 50 cm⁻¹, those areas are 39 at 32, 1 at 47 and 194 at 50 cm⁻¹.", "In the vibration at 131 cm⁻¹, with the largest move of an atom taken as 0.1 Å, the first-order changes of length include +0.05 Å for Be–Te (2.45 Å long) and −0.07 Å for Hg–Te (2.82 Å long).", "With a least direct gap of only 1.47 eV in r²SCAN+rVV10, the Raman strengths are rough, and in our test a gap of 1.2 eV gave ZnO the wrong strongest line. They grow fast as a gap narrows, so any error in the gap shows in them, and a laser of 2.33 eV that is near the real gap, or above it, gives other strengths, by resonance."]}, "run_times": {"this_property": ["r²SCAN+rVV10 finite-difference Γ-point phonons with their ground state (8 atoms, 5×5×5 k-mesh): 49 s on 16 vCPUs (AMD EPYC).", "r²SCAN DFPT permittivity and Born charges with their ground state (8 atoms, 5×5×5 k-mesh, 7×7×7 k-mesh for the density and further k-points of its own for the field's response): 41 s on 16 vCPUs (AMD EPYC).", "r²SCAN DFPT Raman tensors and χ⁽²⁾ with their ground state (8 atoms, 4×4×4 k-mesh, 6×6×6 k-mesh for the density and further k-points of its own for the field's response): 5.2 min on 16 vCPUs (AMD EPYC).", "Together these used 1.8 vCPU-hours."]}}